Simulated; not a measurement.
{"formula": "Re4Si7", "space_group": "Cm", "property": "electric field gradients and quadrupole couplings", "method": {"name": "r²SCAN", "program": "dft", "known_error": "In our tests on 74 crystals, 83 quadrupole couplings of various elements lay typically 10% from the measured ones, and within 25% four times in five, though small ones can be far off."}, "notes": ["The gradients are for atoms at rest. Vzz is the tensor's principal value of largest size. A coupling is the size of eQVzz/h, for the isotope's tabulated quadrupole moment Q (Stone, IAEA, INDC(NDS)-0833, 2021). A site's number counts its element's sites in the structure's order. The gradients are calculated with harder PAW data than usual, which can change the gradients at elements other than Re by about a tenth.", "Spin–orbit coupling is left out, which can move the gradients at and beside Re. In our tests it moved some heavy elements' by next to nothing, and Bi's in Bi₂Se₃ by over half.", "The remaining notes are on the crystal's structure and ground state.", "The ground state's two gaps alone don't show whether spin–orbit coupling has inverted the bands.", "In an intermetallic compound, boride, carbide or silicide of a transition metal, the gap in r²SCAN can be too wide as well as too narrow."], "caution": "Some of these results are doubtful; see the notes after them.", "structure": {"cell": {"a": 23.246, "b": 3.122, "c": 8.311, "beta": 92.63}, "sites": [["Re", "2a", 0, 0, 0], ["Re", "2a", 0.1178, 0, 0.8586], ["Re", "2a", 0.2455, 0, 0.7341], ["Re", "2a", 0.369, 0, 0.6117], ["Re", "2a", 0.4954, 0, 0.4799], ["Re", "2a", 0.6193, 0, 0.3753], ["Re", "2a", 0.7488, 0, 0.2482], ["Re", "2a", 0.8689, 0, 0.1177], ["Si", "2a", 0.0376, 0, 0.286], ["Si", "2a", 0.0771, 0, 0.5733], ["Si", "2a", 0.2002, 0, 0.4341], ["Si", "2a", 0.2813, 0, 0.0326], ["Si", "2a", 0.3298, 0, 0.3183], ["Si", "2a", 0.4506, 0, 0.185], ["Si", "2a", 0.5276, 0, 0.7794], ["Si", "2a", 0.5799, 0, 0.0792], ["Si", "2a", 0.6628, 0, 0.6644], ["Si", "2a", 0.6797, 0, 0.0223], ["Si", "2a", 0.7854, 0, 0.5359], ["Si", "2a", 0.8247, 0, 0.8312], ["Si", "2a", 0.9148, 0, 0.4157], ["Si", "2a", 0.9248, 0, 0.7935]], "relaxed_in": "r²SCAN", "starting_structure": "a calculated one from the Materials Project"}, "values": {"sites": {"Re1": {"Vzz_1e21_V_per_m2": -28.8, "asymmetry": 0.17, "Vzz_axis": "towards a neighbouring Si", "isotope": "187Re", "quadrupole_coupling_size_MHz": 1352, "highest_NQR_line_MHz": 403}, "Re2": {"Vzz_1e21_V_per_m2": -31.7, "asymmetry": 0.32, "Vzz_axis": "towards a neighbouring Si", "isotope": "187Re", "quadrupole_coupling_size_MHz": 1487, "highest_NQR_line_MHz": 438}, "Re3": {"Vzz_1e21_V_per_m2": -24.0, "asymmetry": 0.11, "Vzz_axis": "towards a neighbouring Si", "isotope": "187Re", "quadrupole_coupling_size_MHz": 1127, "highest_NQR_line_MHz": 337}, "Re4": {"Vzz_1e21_V_per_m2": -31.0, "asymmetry": 0.31, "Vzz_axis": "towards a neighbouring Si", "isotope": "187Re", "quadrupole_coupling_size_MHz": 1454, "highest_NQR_line_MHz": 428}, "Re5": {"Vzz_1e21_V_per_m2": -21.4, "asymmetry": 0.1, "Vzz_axis": "towards a neighbouring Si", "isotope": "187Re", "quadrupole_coupling_size_MHz": 1002, "highest_NQR_line_MHz": 300}, "Re6": {"Vzz_1e21_V_per_m2": -22.0, "asymmetry": 0.42, "Vzz_axis": "towards a neighbouring Si", "isotope": "187Re", "quadrupole_coupling_size_MHz": 1032, "highest_NQR_line_MHz": 300}, "Re7": {"Vzz_1e21_V_per_m2": -25.4, "asymmetry": 0.12, "Vzz_axis": "towards a neighbouring Si", "isotope": "187Re", "quadrupole_coupling_size_MHz": 1193, "highest_NQR_line_MHz": 357}, "Re8": {"Vzz_1e21_V_per_m2": -17.2, "asymmetry": 0.65, "Vzz_axis": "towards a neighbouring Si", "isotope": "187Re", "quadrupole_coupling_size_MHz": 808, "highest_NQR_line_MHz": 226}, "Si1": {"Vzz_1e21_V_per_m2": -2.09, "asymmetry": 0.07}, "Si2": {"Vzz_1e21_V_per_m2": -2.2, "asymmetry": 0.1}, "Si3": {"Vzz_1e21_V_per_m2": 0.71, "asymmetry": 0.49}, "Si4": {"Vzz_1e21_V_per_m2": -3.37, "asymmetry": 0.19}, "Si5": {"Vzz_1e21_V_per_m2": -0.94, "asymmetry": 0.45}, "Si6": {"Vzz_1e21_V_per_m2": -1.19, "asymmetry": 0.6}, "Si7": {"Vzz_1e21_V_per_m2": -4.36, "asymmetry": 0.16}, "Si8": {"Vzz_1e21_V_per_m2": -2.45, "asymmetry": 0.07}, "Si9": {"Vzz_1e21_V_per_m2": -1.32, "asymmetry": 0.42}, "Si10": {"Vzz_1e21_V_per_m2": 7.34, "asymmetry": 0.94}, "Si11": {"Vzz_1e21_V_per_m2": -2.11, "asymmetry": 0.26}, "Si12": {"Vzz_1e21_V_per_m2": -3.61, "asymmetry": 0.07}, "Si13": {"Vzz_1e21_V_per_m2": -1.13, "asymmetry": 0.05}, "Si14": {"Vzz_1e21_V_per_m2": -6.98, "asymmetry": 0.87}}}, "ground_state": {"method": "r²SCAN", "program": "dft", "energy_above_hull_meV_per_atom": 71, "magnetic_order": "none"}, "notes_on_the_results": {"notes": ["By Löwdin's projections, Re1's d orbitals hold 6.39 electrons, and dxy + dx²−y² − (dxz + dyz)/2 − dz² is −0.12, with z along the axis of Vzz; Re2's d orbitals hold 6.38 electrons, and dxy + dx²−y² − (dxz + dyz)/2 − dz² is −0.15, with z along the axis of Vzz; Re4's d orbitals hold 6.37 electrons, and dxy + dx²−y² − (dxz + dyz)/2 − dz² is −0.14, with z along the axis of Vzz. These counts move charge from anions to cations, so they compare only between sites with like neighbours, and to about 0.03 electron. A positive imbalance makes Vzz more positive, but uneven p orbitals, which aren't counted, often outweigh it.", "Where the asymmetry is near 1, Vzz's sign and axis say little.", "The remaining notes are on the crystal's structure and ground state.", "The crystal lies 71 meV per atom above another structure of this formula, one from the Materials Project in space group Cm too but with its atoms arranged differently."]}, "run_times": {"this_property": ["r²SCAN single point with electric field gradients (22 atoms, 144 k-points, 800 eV cutoff): 51 s on 16 vCPUs (AMD EPYC).", "r²SCAN single point (22 atoms, 144 k-points): 26 s on 16 vCPUs (AMD EPYC).", "Together these used 21 vCPU-minutes."]}}